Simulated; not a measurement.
{"title": "The residual resistivity of CuAl2 (θ phase) with P on sites of Al, 2.9 for each 100 of all its sites, which is 4% of its Al sites", "composition, at.%": {"Cu": 33.3, "Al": 63.8, "P": 2.9}, "the perfect crystal": "CuAl2 (θ phase), I4/mcm (140)", "series": ["The residual resistivity of CuAl2 (θ phase) with P on sites of Al", "The residual resistivity of CuAl2 (θ phase) with defects, about 3 for each 100 of all the crystal's sites", "The residual resistivity of aluminides with P on sites of Al, about 3 for each 100 of all the crystal's sites"], "method": "The Kubo–Greenwood formula, summed by our own script on the levels and velocities of plane-wave PAW DFT in VASP 6.6.1, in r²SCAN, PBEsol and LDA, all on structures that PBEsol relaxed at 400 eV on 2×2×2 k-points. Each method has one self-consistent run on each cell, on 8 other inequivalent k-points, at 400 eV, with a Gaussian smearing of 0.1 eV and the PBE PAW datasets Al, P and Cu. The runs have no spin, and no moments were tried. A periodic cell conducts perfectly by itself, so each one's conductivity, as a mean over directions, was summed with an added scattering rate η of 0.1 to 0.5 eV (a Lorentzian's half width), and fitted to 1/(ρ + aη) + cη. The result is the cells' mean ρ, and the extrapolation is our own. The atoms are at rest, so it leaves out phonons, as well as grain boundaries, surfaces, spin–orbit coupling and localisation beyond the cell.", "structures found by": "Three supercells of different shapes each had 70 Cu and 140 Al sites. In each, 6 random Al atoms were replaced by P. Each cell was shaken and relaxed on the learned potential PET-MAD, and PBEsol then relaxed its atoms and its cell. The disorder is frozen in, and wasn't annealed. We didn't calculate whether the crystal would hold so much, or would hold it in this form, so a real film may instead have other defects, clusters or a second phase.", "our tests": "We compared about 680 of our results with about 3 defects for each 100 sites, in PBEsol, with the dilute limit by another method and program, which they needn't match exactly. In hosts with ample carriers, about 530 defects with no spin gave a median of 0.99 times that limit, with four fifths between 0.78 and 1.22 times, and all between 0.3 and 2.5. Another 70 weak scatterers, whose limit is under 5 µΩ·cm, gave 0.8 to 2.3 times, and 34 that were run with spin 0.2 to 1.9. In semimetals and other hosts with few carriers, 46 gave 0.1 to 3.3 times. That leaves out the cases that we call unresolved and ten whose guests lay in another place, and no larger amount was compared. The functionals share these errors, so their spread is no bound on them.", "lab check": "This method narrowly passed its lab check on crystals. r²SCAN (or PBEsol, for three with moments) was off by a factor of 1.32 on average, where our limit for passing is 1.35, against the measured residual resistivities of 21 crystals with 2 to 26% of vacancies or solutes. It gave 0.6 to 1.3 times the measured value, but 3.5 times for one nitride whose perfect crystal is unstable. It put in the right order all ten pairs that differ only in amount, and whose measured values differ by over 20%. None had interstitials or exchanged atoms, and none was of NiAl, TiN, Ru, Mo, Rh or Ir.", "results": {"r²SCAN": {"the residual resistivity, in µΩ·cm": 12.1, "the same from each cell alone, µΩ·cm": [12.4, 10.4, 13.5], "the same from η of 0.2 to 0.6 eV, µΩ·cm": 13.0, "the same for the perfect crystal, which should give zero, µΩ·cm": 0.8, "states at the Fermi level, per eV and atom": 0.31, "the perfect crystal's states there": 0.29}, "PBEsol": {"the residual resistivity, in µΩ·cm": 10.8, "the same from each cell alone, µΩ·cm": [11.3, 9.0, 12.0], "the same from η of 0.2 to 0.6 eV, µΩ·cm": 11.7, "the same for the perfect crystal, which should give zero, µΩ·cm": 0.7, "states at the Fermi level, per eV and atom": 0.33, "the perfect crystal's states there": 0.31}, "LDA": {"the residual resistivity, in µΩ·cm": 10.5, "the same from each cell alone, µΩ·cm": [11.0, 8.7, 11.7], "the same from η of 0.2 to 0.6 eV, µΩ·cm": 11.4, "the same for the perfect crystal, which should give zero, µΩ·cm": 0.7, "states at the Fermi level, per eV and atom": 0.33, "the perfect crystal's states there": 0.31}}, "the methods' range, as % of their mean": 14, "the resistivity over the number of defects for each 100 of all the sites, µΩ·cm": {"r²SCAN": 4.2, "PBEsol": 3.8, "LDA": 3.7}, "each element's rough share of the states at the Fermi level within the atoms' spheres, in r²SCAN, %": {"Cu": 54, "Al": 43, "P": 3}, "the relaxed cells, in PBEsol": {"density, g/cm³": 4.54, "the perfect crystal's density, g/cm³": 4.49, "swelling over the perfect crystal with as many sites, % by volume (unsure by 0.5 points or more)": -0.7, "the largest principal strain of any cell against the perfect crystal, at equal volumes, % (unsure by up to 2 points)": 0.8, "rms move of the atoms from their sites, Å": 0.06, "shortest and typical distance from an atom of the first element to the nearest of the second, Å": {"P–P": [3.29, 4.92], "P–Cu": [2.43, 2.47], "P–Al": [2.49, 2.51], "Cu–Cu": [2.38, 2.41], "Cu–Al": [2.47, 2.53], "Al–Al": [2.66, 2.7]}}, "the first cell": {"vectors, Å": [[-11.96, -5.983, 4.828], [-5.981, 11.962, -4.835], [-2.995, -8.968, -12.074]], "atoms, Å": [["Al", -15.9, -6.94, -7.25], ["Al", -15.85, -5.09, -9.67], ["Al", -17.0, -3.95, -7.19], ["Al", -14.01, 0.96, -12.08], ["Al", -12.93, -3.94, -9.66], ["Al", -12.97, -2.01, -12.02], ["Al", -13.98, -0.91, -9.65], ["Al", -5.0, -8.0, -9.65], ["Al", -9.95, -0.97, -12.13], ["Al", -9.89, 0.98, -14.51], ["Al", -10.96, 2.0, -12.1], ["Al", -13.99, -5.04, -7.25], ["Al", -12.92, -9.95, -4.8], ["Al", -12.95, -8.06, -7.23], ["Al", -13.99, -6.94, -4.85], ["Al", -11.0, -2.03, -9.67], ["Al", -9.91, -5.02, -9.71], ["Al", -11.04, -3.89, -7.24], ["Al", -8.02, 0.94, -12.09], ["Al", -6.96, -3.95, -9.71], ["Al", -6.97, -2.02, -12.11], ["Al", -8.01, -0.99, -9.64], ["Al", -8.21, -5.21, -7.25], ["Al", -12.9, 2.05, -9.68], ["Al", -6.86, -8.06, -7.25], ["Al", -8.01, -6.92, -4.76], ["Al", -5.03, -2.04, -9.71], ["Al", -9.91, 5.0, -12.07], ["Al", -4.0, -5.0, -9.61], ["Al", -11.01, -8.02, -4.86], ["Al", -15.9, -0.96, -7.27], ["Al", -15.88, 1.0, -9.69], ["Al", -16.97, 2.02, -7.32], ["Al", -13.99, 0.96, -7.26], ["Al", -12.9, -3.94, -4.85], ["Al", -12.94, -2.01, -7.27], ["Al", -13.96, -0.97, -4.84], ["Al", -11.01, 3.96, -9.67], ["Al", -9.91, -0.99, -7.25], ["Al", -9.9, 0.92, -9.67], ["Al", -11.0, 2.04, -7.24], ["Al", -1.99, -5.04, -7.19], ["Al", -6.93, 2.01, -9.65], ["Al", -6.95, 3.95, -12.0], ["Al", -8.07, 5.01, -9.65], ["Al", -10.99, -2.03, -4.84], ["Al", -9.94, -6.95, -2.4], ["Al", -9.93, -5.01, -4.76], ["Al", -11.02, -3.96, -2.39], ["Al", -8.02, 0.91, -7.25], ["Al", -6.95, -3.94, -4.76], ["Al", -6.79, -2.22, -7.24], ["Al", -8.0, -0.98, -4.85], ["Al", -16.99, -2.03, -4.84], ["Al", -3.9, -0.91, -7.25], ["Al", -15.9, -5.05, -4.83], ["Al", -5.02, 2.01, -7.26], ["Al", -5.02, -2.02, -4.75], ["Al", -9.92, 5.02, -7.25], ["Al", -4.02, -5.02, -4.88], ["Al", -5.02, -3.93, -2.44], ["Al", -13.97, -5.01, -2.44], ["Al", -12.93, -8.03, -2.47], ["Al", -2.1, -0.9, -4.83], ["Al", -17.15, 3.78, -4.84], ["Al", -15.89, -0.94, -2.43], ["Al", -15.85, 0.92, -4.84], ["Al", -16.97, 2.04, -2.37], ["Al", -8.04, -5.03, -2.39], ["Al", -12.9, 2.06, -4.85], ["Al", -12.91, 3.93, -7.23], ["Al", -14.0, 5.02, -4.83], ["Al", -13.98, 0.96, -2.42], ["Al", -12.93, -3.96, 0.0], ["Al", -12.9, -2.03, -2.42], ["Al", -14.0, -0.94, -0.02], ["Al", -10.97, 3.97, -4.8], ["Al", -9.93, -0.96, -2.41], ["Al", -9.9, 0.97, -4.82], ["Al", -10.96, 2.07, -2.42], ["Al", -8.02, 6.94, -7.27], ["Al", -6.93, 2.01, -4.91], ["Al", -6.92, 3.93, -7.28], ["Al", -8.04, 5.03, -4.92], ["Al", -11.03, -2.05, 0.01], ["Al", -15.92, 5.01, -2.44], ["Al", -9.94, -5.04, 0.01], ["Al", -11.04, -3.95, 2.4], ["Al", -8.05, 0.94, -2.42], ["Al", -6.94, -3.94, 0.01], ["Al", -6.93, -2.02, -2.4], ["Al", -8.03, -0.94, 0.02], ["Al", -5.03, 3.94, -4.91], ["Al", -3.94, -0.94, -2.39], ["Al", -3.99, 1.0, -4.82], ["Al", -5.16, 2.17, -2.41], ["Al", -2.06, 0.97, -2.42], ["Al", -6.94, 8.0, -4.81], ["Al", -6.93, 9.93, -7.2], ["Al", -2.03, -0.96, 0.03], ["Al", -14.0, 6.92, -2.41], ["Al", -12.88, 2.06, -0.01], ["Al", -12.9, 3.94, -2.44], ["Al", -16.99, -3.95, -12.15], ["Al", -5.02, -2.03, -0.01], ["Al", -9.81, 5.22, -2.41], ["Al", -9.95, 6.94, -4.88], ["Al", -11.07, 8.08, -2.43], ["Al", -13.96, -4.99, -12.1], ["Al", -12.92, -9.92, -9.64], ["Al", -9.91, 0.98, -0.01], ["Al", -13.96, -6.96, -9.65], ["Al", -6.93, 2.02, 0.06], ["Al", -11.06, -3.92, -12.01], ["Al", -16.98, 3.95, 0.01], ["Al", -3.92, 5.09, -2.44], ["Al", -15.92, 0.96, 0.01], ["Al", -7.99, -0.94, -14.51], ["Al", -11.0, -8.02, -9.62], ["Al", -15.92, -0.95, -12.05], ["Al", -9.97, -10.97, -9.64], ["Al", -11.03, -9.97, -7.22], ["Al", -8.02, -5.02, -12.05], ["Al", -6.9, -9.91, -9.67], ["Al", -3.94, 0.96, -0.02], ["Al", -7.99, -6.93, -9.72], ["Al", -16.97, -7.98, -9.67], ["Al", -3.96, -6.93, -12.09], ["Al", -12.93, -2.04, 2.4], ["Al", -5.05, -3.93, -12.07], ["Al", -14.01, -11.02, -7.24], ["Al", -18.74, -3.79, -9.66], ["Al", -18.92, -2.05, -12.14], ["Al", -14.07, -12.87, -4.81], ["P", -16.96, -2.01, -9.65], ["P", -9.97, -6.98, -7.26], ["P", -5.01, -4.0, -7.24], ["P", -18.93, 2.0, -4.86], ["P", -8.04, 7.03, -2.42], ["P", -6.92, 3.93, -2.45], ["Cu", -17.93, -5.93, -8.47], ["Cu", -5.99, -0.01, -10.87], ["Cu", -15.02, -2.98, -10.86], ["Cu", -14.99, -3.0, -8.47], ["Cu", -11.98, -0.02, -13.3], ["Cu", -11.96, 0.01, -10.88], ["Cu", -14.96, -9.0, -6.02], ["Cu", -14.99, -8.99, -3.6], ["Cu", -11.93, -5.98, -8.44], ["Cu", -11.92, -5.99, -6.05], ["Cu", -9.0, -2.98, -10.9], ["Cu", -8.95, -3.05, -8.45], ["Cu", -8.96, -8.91, -6.05], ["Cu", -14.94, 3.0, -8.47], ["Cu", -6.03, -5.95, -8.43], ["Cu", -6.05, -5.96, -6.05], ["Cu", -17.93, -0.05, -8.46], ["Cu", -17.92, 0.02, -6.03], ["Cu", -14.95, -2.99, -6.05], ["Cu", -14.95, -2.98, -3.64], ["Cu", -11.94, 0.01, -8.46], ["Cu", -11.94, 0.0, -6.05], ["Cu", -8.98, 2.96, -10.87], ["Cu", -8.97, 2.96, -8.46], ["Cu", -11.96, -5.99, -3.64], ["Cu", -11.98, -6.04, -1.21], ["Cu", -8.93, -3.05, -6.05], ["Cu", -8.98, -2.98, -3.6], ["Cu", -5.98, -0.06, -8.45], ["Cu", -5.97, -0.08, -6.05], ["Cu", -5.98, -5.98, -3.62], ["Cu", -11.97, 5.98, -6.04], ["Cu", -3.01, -2.98, -6.03], ["Cu", -2.95, -3.0, -3.64], ["Cu", -5.99, 6.02, -8.47], ["Cu", -5.99, 5.99, -6.05], ["Cu", -15.0, 2.98, -6.05], ["Cu", -14.98, 2.99, -3.64], ["Cu", -14.94, -2.99, -1.23], ["Cu", -3.04, 3.02, -3.63], ["Cu", -11.94, 0.03, -3.63], ["Cu", -11.95, 0.01, -1.21], ["Cu", -8.97, 2.98, -6.05], ["Cu", -8.9, 3.06, -3.61], ["Cu", -11.98, -6.02, 1.19], ["Cu", -11.98, -5.98, 3.62], ["Cu", -8.98, -2.99, -1.18], ["Cu", -8.98, -2.99, 1.23], ["Cu", -5.99, 0.05, -3.61], ["Cu", -6.0, 0.05, -1.2], ["Cu", -8.97, 8.97, -6.05], ["Cu", -8.97, 8.94, -3.63], ["Cu", -14.93, 2.98, -1.22], ["Cu", -17.93, -5.93, -10.87], ["Cu", -11.94, 6.0, -3.62], ["Cu", -11.94, 6.0, -1.21], ["Cu", -11.96, 0.0, 1.2], ["Cu", -14.97, -8.98, -8.45], ["Cu", -8.9, 3.06, -1.22], ["Cu", -11.96, -5.98, -10.86], ["Cu", -6.04, 5.94, -3.63], ["Cu", -9.05, -3.04, -13.33], ["Cu", -11.98, -11.98, -8.44], ["Cu", -11.98, -12.02, -6.01], ["Cu", -8.96, -8.98, -10.85], ["Cu", -8.95, -8.94, -8.44], ["Cu", -3.04, 3.01, -1.22], ["Cu", -5.96, -5.98, -10.87], ["Cu", -8.93, 3.01, -15.69], ["Cu", -8.91, 3.0, -13.29]]}, "run_times": ["relaxations with the learned potential PET-MAD, and not DFT, 4 runs (210 atoms): 30 to 43 s each on 4 vCPUs (AMD EPYC, Intel Xeon).", "PBEsol relaxation, in VASP, 4 runs (210 atoms): 405 to 3,700 s each on 32 vCPUs (AMD EPYC, Intel Xeon).", "r²SCAN single point with optical matrix elements, in VASP, 6 runs (210 atoms): 1,344 to 4,027 s each on 32 vCPUs (AMD EPYC, Intel Xeon).", "PBEsol single point with optical matrix elements, in VASP, 6 runs (210 atoms): 1,406 to 2,281 s each on 32 vCPUs (AMD EPYC, Intel Xeon).", "LDA single point with optical matrix elements, in VASP, 6 runs (210 atoms): 1,351 to 5,845 s each on 32 vCPUs (AMD EPYC)."]}